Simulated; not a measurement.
{"formula": "Zr(PO4)F", "space_group": "C2/c", "property": "relaxed structure and formation energy", "method": {"name": "r²SCAN", "program": "dft", "known_error": "On oxides and halides in our tests, it missed measured formation enthalpies by 0.07 eV per atom and volumes by 1% on average. Its competing phases and elements may have used any of our builds. Put on one zero, their energies agreed within 0.13 meV per atom in nine of ten, but about one magnetic run in fifty ended in another state."}, "notes": ["A learned potential took the relaxation's first steps, and DFT finished it. No distortion of lower symmetry was looked for, except any that an order of spins or orbitals brings, so the crystal may be unstable against one.", "The hull is built from a list of measured and predicted phases of these elements, in the same method. Most of those were relaxed by a learned potential and then loosely by DFT, which in a few left the potential's cell as it was.", "In our tests the cohesive energies of 22 transition metals missed by 0.4 eV per atom on average, and a compound carries its elements' errors in proportion.", "A label such as O1 counts that element's sites, in the structure's order.", "Our list of phases has no other structure of this formula, so none was compared.", "The gap in r²SCAN is typically 20 to 30% too narrow, by our tests."], "values": {"formation_energy_eV_per_atom": -3.171, "energy_above_hull_meV_per_atom": 7, "cohesive_energy_eV_per_atom": 6.22, "band_gap_eV": 4.92, "gap_is_direct": false, "least_direct_gap_eV": 5.0, "density_g_per_cm3": 3.51, "volume_Å3_per_atom": 13.87, "magnetic_order": "none", "dimensions_of_bonding": 3, "is_polar": false, "nearest_neighbours_Å": {"P–O": 1.53, "Zr–O": 2.05, "Zr–F": 2.09}, "neighbours": {"Zr": "4 O at 2.05 Å and 2 F at 2.09 Å [ZrO₄F₂ octahedron, angles 86 to 94°]", "P": "4 O (2 at 1.53 and 2 at 1.54 Å)", "O1": "1 P at 1.53 Å and 1 Zr at 2.05 Å (P–O–Zr 145°)", "O2": "1 P at 1.54 Å and 1 Zr at 2.05 Å (P–O–Zr 147°)", "F": "2 Zr at 2.09 Å (144° apart)"}, "shortest_distances_of_other_pairs_Å": {"Zr–Zr": 3.98}, "lowest_mixture_of_other_formulas": [{"formula": "Zr2O(PO4)2", "space_group": "Cmce", "share_of_atoms": 0.464, "formation_energy_eV_per_atom": -3.089, "structure_is_from": "the Materials Project"}, {"formula": "ZrP2O7", "space_group": "P2_1/c", "share_of_atoms": 0.357, "formation_energy_eV_per_atom": -2.859, "structure_is_by_analogy": true}, {"formula": "ZrF4", "space_group": "P2_1/c", "share_of_atoms": 0.179, "formation_energy_eV_per_atom": -4.045, "structure_is_from": "the Materials Project"}], "energy_above_that_mixture_meV_per_atom": 7}, "structure": {"cell": {"a": 7.717, "b": 7.373, "c": 7.715, "beta": 117.81}, "sites": [["Zr", "4c", 0.25, 0.25, 0], ["P", "4e", 0, 0.1303, 0.25], ["O", "8f", 0.0978, 0.2494, 0.1585], ["O", "8f", 0.1553, 0.0084, 0.408], ["F", "4e", 0, 0.6632, 0.25]], "relaxed_in": "r²SCAN", "before_relaxation": {"source": "a guess, made by putting other elements into another crystal's structure, and relaxing or resizing it with learned potentials", "space_group": "C2/c", "cell": {"a": 7.686, "b": 7.486, "c": 7.734, "beta": 117.58}, "sites": [["Zr", "4c", 0.25, 0.25, 0], ["P", "4e", 0, 0.1246, 0.25], ["O", "8f", 0.0932, 0.2425, 0.1539], ["O", "8f", 0.1582, 0.0043, 0.4039], ["F", "4e", 0, 0.664, 0.25]]}}, "notes_on_the_results": {"notes": ["Through its 4 O and 2 F, Zr shares corners with 2 Zr (Zr–F–Zr 144°) and 4 P. Through its 4 O, P shares corners with 4 Zr.", "The formation energy is relative to ω-Zr (lower in r²SCAN than its usual form), black P (measured enthalpies usually start from red P or else from white P, which lies higher), O₂ molecules and F₂ molecules.", "The relaxed crystal is itself among the listed phases, one built by analogy with a form of TiPO₄F.", "No moments survive from a start with parallel spins.", "The band gap is indirect, from a point near k = (0.01, 0, −0.22) to the zone-boundary point k = (0.5, 0.5, −0.5). The least direct gap lies at the zone-boundary point k = (0.5, 0.5, −0.5). Here k is in the reciprocal axes of the conventional cell."]}, "run_times": {"relaxation_and_ground_state": ["The learned potential PET-MAD, first guess at the structure, which DFT may not use (14 atoms): 14 s on 4 vCPUs (AMD EPYC).", "r²SCAN single point (14 atoms, 45 k-points, spin-polarised): 13 s on 4 vCPUs (AMD EPYC).", "r²SCAN single point (14 atoms, 243 k-points): 10 s on 16 vCPUs (AMD EPYC).", "r²SCAN relaxation (14 atoms, 45 k-points, 4 steps): 11 s on 4 vCPUs (AMD EPYC).", "r²SCAN single point with band energies (14 atoms, 45 k-points, bands at 110 k-points): 6 s on 16 vCPUs (AMD EPYC).", "r²SCAN single point with band energies, 2 runs (14 atoms, 45 k-points): 16 s (bands at 15 k-points) and 25 s (bands at 51 k-points) on 4 vCPUs (AMD EPYC).", "Together these used 9.5 vCPU-minutes."]}}